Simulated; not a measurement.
{"formula": "Ba4Rh3NbO12", "space_group": "R-3m", "property": "electric field gradients and quadrupole couplings", "method": {"name": "r²SCAN", "program": "dft", "known_error": "In our tests on 74 crystals, 83 quadrupole couplings of various elements lay typically 10% from the measured ones, and within 25% four times in five, though small ones can be far off."}, "notes": ["The gradients are for atoms at rest. Vzz is the tensor's principal value of largest size. A coupling is the size of eQVzz/h, for the isotope's tabulated quadrupole moment Q (Stone, IAEA, INDC(NDS)-0833, 2021). A site's number counts its element's sites in the structure's order."], "values": {"sites": {"Ba1": {"Vzz_1e21_V_per_m2": 1.57, "asymmetry": 0.0, "isotope": "137Ba", "quadrupole_coupling_size_MHz": 8.93, "highest_NQR_line_MHz": 4.47}, "Ba2": {"Vzz_1e21_V_per_m2": 6.25, "asymmetry": 0.0, "isotope": "137Ba", "quadrupole_coupling_size_MHz": 35.7, "highest_NQR_line_MHz": 17.8}, "Rh1": {"Vzz_1e21_V_per_m2": 23.6, "asymmetry": 0.0}, "Rh2": {"Vzz_1e21_V_per_m2": 14.0, "asymmetry": 0.0}, "Nb": {"Vzz_1e21_V_per_m2": 2.22, "asymmetry": 0.0, "Vzz_axis": "along c", "isotope": "93Nb", "quadrupole_coupling_size_MHz": 17.2, "highest_NQR_line_MHz": 2.87}, "O1": {"Vzz_1e21_V_per_m2": -12.6, "asymmetry": 0.19, "isotope": "17O", "quadrupole_coupling_size_MHz": 7.79, "highest_NQR_line_MHz": 2.32}, "O2": {"Vzz_1e21_V_per_m2": 7.44, "asymmetry": 0.21, "isotope": "17O", "quadrupole_coupling_size_MHz": 4.6, "highest_NQR_line_MHz": 1.37}}}, "structure": {"cell": {"a": 5.776, "c": 28.353}, "sites": [["Ba", "6c", 0, 0, 0.2137], ["Ba", "6c", 0, 0, 0.3709], ["Rh", "3a", 0, 0, 0], ["Rh", "6c", 0, 0, 0.087], ["Nb", "3b", 0, 0, 0.5], ["O", "18h", 0.1584, 0.8416, 0.9565], ["O", "18h", 0.1636, 0.8364, 0.5398]], "relaxed_in": "r²SCAN", "starting_structure": "a guess, made by putting other elements into another crystal's structure, and relaxing or resizing it with learned potentials"}, "ground_state": {"method": "r²SCAN", "program": "dft", "energy_above_hull_meV_per_atom": 0, "magnetic_order": "none"}, "notes_on_the_results": {"notes": ["By Löwdin's projections, Nb's d orbitals hold 3.15 electrons, and dxy + dx²−y² − (dxz + dyz)/2 − dz² is +0.02, with z along the axis of Vzz. These counts move charge from anions to cations, so they compare only between sites with like neighbours, and to about 0.03 electron. A positive imbalance makes Vzz more positive, but uneven p orbitals, which aren't counted, often outweigh it.", "At Ba1, Ba2, Rh1, Rh2, O1 and O2, a coarser mesh of k-points may change the gradient by up to a quarter, or by 0.04 × 10²¹ V/m² where it is small.", "The remaining notes are on the crystal's structure and ground state.", "The ground state's Fermi level lies about 0.3 eV below a gap of about 1.6 eV, with 2 holes between them for every 20 atoms."]}, "run_times": {"this_property": ["r²SCAN single point with electric field gradients, 2 runs (20 atoms): 9 s (392 k-points) and 17 s (864 k-points) on 16 vCPUs (AMD EPYC).", "r²SCAN single point (20 atoms, 392 k-points): 14 s on 16 vCPUs (AMD EPYC).", "Together these used 11 vCPU-minutes."]}}